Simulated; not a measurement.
{"formula": "NaInThBr6", "space_group": "P-31c", "property": "effective masses", "method": {"name": "r²SCAN+rVV10 without spin–orbit coupling or phonons, as the bare bands' conductivity masses, averaged over each edge's carriers at 300 K", "program": "The DFT code and BoltzTraP2 26.3.1"}, "notes": ["A carrier's mass is the harmonic mean over directions.", "The distance to the next band is the least at one k-point, among the states within 0.1 eV of the edge.", "A density-of-states mass gives the effective density of states at 300 K, and can lie under the conductivity mass where a band isn't parabolic.", "Values are capped at 50 mₑ. A heavier mass is only rough, and the interpolation's noise can make it far too light.", "In reality an actinide's 5f bands are much changed by spin–orbit coupling and by correlation, which are left out, so the figures for any edge that is made of them are only a rough guide.", "The remaining notes are on the crystal's structure and ground state.", "The gap of a halide in r²SCAN+rVV10 is typically 25 to 35% too narrow, by our tests.", "With spin–orbit coupling a gap in r²SCAN+rVV10 is usually too narrow, so it needn't be nearer the real one than the gap without."], "caution": "Some of these results are doubtful; see the notes after them.", "values": {"electron_mass_mₑ": "over 50", "electron_masses_by_direction_mₑ": {"in the ab plane": "over 50", "along c": "over 50"}, "electron_density_of_states_mass_mₑ": 32, "effective_density_of_conduction_states_at_300_K_per_cm3": 4.5e+21, "conduction_bottom_at": "Γ", "distance_to_the_next_conduction_band_eV": 0.0, "hole_mass_mₑ": 0.8, "hole_masses_by_direction_mₑ": {"in the ab plane": 0.9, "along c": 0.65}, "hole_density_of_states_mass_mₑ": 0.76, "effective_density_of_valence_states_at_300_K_per_cm3": 1.7e+19, "valence_top_at": "Γ", "distance_to_the_next_valence_band_eV": 0.45}, "structure": {"cell": {"a": 7.46, "c": 13.536}, "sites": [["Na", "2c", "1/3", "2/3", 0.25], ["In", "2b", 0, 0, 0], ["Th", "2d", "2/3", "1/3", 0.25], ["Br", "12i", 0.0088, 0.3697, 0.6286]], "relaxed_in": "r²SCAN+rVV10", "starting_structure": "a calculated one from the Alexandria database"}, "ground_state": {"method": "r²SCAN+rVV10", "program": "dft", "energy_above_hull_meV_per_atom": 39, "magnetic_order": "none"}, "notes_on_the_results": {"notes": ["Electrons, whose edge lies at Γ: 300 mₑ in the ab plane and 170 along c, with a harmonic mean of 240. Their density-of-states mass, with all bands and valleys, is 32.0 mₑ. At the edge's own wavevector, the next band lies 0.04 eV higher. Among the states within 0.1 eV of the edge, that vertical distance falls to zero.", "HSE06 puts the conduction bottom at M, so the electrons' masses may differ from these.", "A check of the slopes at some points suggests that the interpolation makes the electrons about 11% too heavy."], "on_the_method": {"known_error": "We have no test on bands as narrow as its electrons', whose masses depend strongly on the functional, and whose real carriers often hop as small polarons."}}, "run_times": {"this_property": ["r²SCAN+rVV10 single point with band energies, 6 runs (18 atoms, 18 k-points): from 12 s (bands at 77 k-points) to 67 s (bands at 320 k-points) on 16 vCPUs, summing to 2.8 min.", "BoltzTraP2, band interpolation and Boltzmann transport (18 atoms, 19 bands, 177 irreducible k-points): 15 s on 4 vCPUs (AMD EPYC).", "Together these used 46 vCPU-minutes."]}}